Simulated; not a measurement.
{"formula": "Mg2TiGeN4", "space_group": "Pmn2_1", "property": "Bader charges", "method": {"name": "r²SCAN, with Bader's analysis of the density", "program": "our DFT code", "known_error": "In our tests on over 100 crystals, our DFT code's and VASP's mean charges of an element differed by 0.01 e in the median, and by about 0.3 e at most, in perchlorates, where our DFT code's match a calculation with all the electrons."}, "notes": ["A Bader charge is not an oxidation state: in a salt it's usually smaller, and in an alloy it also counts how the atoms share the space.", "Our own script averages the atoms' charges, and gives any maximum of the density on a bond between two like atoms of a non-metal or metalloid to those atoms.", "The remaining notes are on the crystal's structure and ground state.", "The gap in r²SCAN is typically 20 to 30% too narrow, by our tests."], "values": {"mean_charges_e": {"Mg": 1.7, "Ti": 2.04, "Ge": 2.04, "N": -1.87}, "mean_basin_volumes_Å3": {"Mg": 5.2, "Ti": 8.5, "Ge": 9.0, "N": 17.1}}, "structure": {"cell": {"a": 6.505, "b": 5.762, "c": 5.15}, "sites": [["Mg", "4b", 0.2491, 0.1693, 0], ["Ti", "2a", 0, 0.3417, 0.4941], ["Ge", "2a", 0, 0.6644, 0.991], ["N", "2a", 0, 0.3636, 0.1252], ["N", "2a", 0, 0.6479, 0.6289], ["N", "4b", 0.2439, 0.8161, 0.0894]], "relaxed_in": "r²SCAN", "starting_structure": "a calculated one from the Alexandria database"}, "ground_state": {"method": "r²SCAN", "program": "our DFT code", "energy_above_hull_meV_per_atom": 80, "magnetic_order": "none"}, "run_times": {"this_property": ["Our DFT code, r²SCAN single point with Bader charges (16 atoms, 200 k-points): 26 s on 4 vCPUs (AMD EPYC)."]}}